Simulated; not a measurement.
{"formula": "ZnGaAlTe4", "space_group": "I-4", "property": "Seebeck coefficient against doping and temperature", "of": {"carriers": "electrons"}, "method": {"name": "Boltzmann equation at a constant relaxation time, on HSE06's bands with spin–orbit coupling, as our own script fitted them to its levels and r²SCAN's", "program": "The DFT code and BoltzTraP2 26.3.1", "known_error": "In our only tests with gaps over 1 eV in r²SCAN, on three oxides and TiCoSb, whose gaps reach 2.2 eV, it fell short of all 14 measured coefficients, typically by a third."}, "notes": ["BoltzTraP2 interpolated the bands from 201 k-points that symmetry leaves distinct, and misses further points near the edges by about 1 meV.", "Each mass is that of one parabolic band with as many electrons and the same conductivity or Seebeck coefficient.", "The values without an axis are for grains of all orientations side by side.", "While one sign of carrier conducts, the coefficient depends on how the relaxation time changes with energy, and not on its length. The second set of values has scattering in proportion to the density of states, which in doped crystals missed measurements by more, nearly always falling short, and sometimes had the wrong sign.", "Doping only moves the Fermi level in the static crystal's bands, which is crude at 10²¹ per cm³. Phonon drag and polarons are left out, and whether the crystal can be so doped or so heated isn't calculated.", "The remaining notes are on the crystal's structure and ground state.", "The gap in r²SCAN+rVV10 is typically 20 to 30% too narrow, by our tests.", "With spin–orbit coupling a gap in r²SCAN+rVV10 is usually too narrow, so it needn't be nearer the real one than the gap without."], "caution": "Some of these results are doubtful; see the notes after them.", "structure": {"cell": {"a": 5.985, "c": 11.837}, "sites": [["Zn", "2a", 0, 0, 0], ["Ga", "2c", 0, 0.5, 0.25], ["Al", "2b", 0, 0, 0.5], ["Te", "8g", 0.2341, 0.263, 0.6328]], "relaxed_in": "r²SCAN+rVV10", "starting_structure": "a calculated one from the Open Quantum Materials Database"}, "values": {"net_doping_per_cm3": [1e+18, 1e+19, 1e+20, 1e+21], "seebeck_coefficient_microvolt_per_K": {"300 K": [-375, -188, -61, -35], "600 K": [-475, -282, -127, -71], "900 K": [-553, -358, -191, -104]}, "seebeck_coefficient_with_scattering_by_density_of_states_microvolt_per_K": {"300 K": [-321, -140, -24, 7], "600 K": [-409, -216, -56, 8], "900 K": [-465, -269, -93, 0]}, "seebeck_coefficient_by_axis_microvolt_per_K": {"a": {"300 K": [-376, -188, -61, -37], "600 K": [-476, -283, -128, -76], "900 K": [-556, -361, -195, -110]}, "c": {"300 K": [-374, -188, -61, -26], "600 K": [-474, -280, -124, -56], "900 K": [-547, -352, -181, -85]}}, "conductivity_over_relaxation_time_1e18_per_ohm_m_s": {"300 K": [0.066, 0.64, 5.4, 38], "600 K": [0.059, 0.58, 5.1, 36], "900 K": [0.052, 0.52, 4.7, 34]}, "conductivity_over_relaxation_time_by_axis_1e18_per_ohm_m_s": {"a": {"300 K": [0.07, 0.68, 5.7, 42], "600 K": [0.063, 0.62, 5.4, 41], "900 K": [0.056, 0.55, 5.1, 39]}, "c": {"300 K": [0.058, 0.56, 4.7, 29], "600 K": [0.052, 0.51, 4.4, 27], "900 K": [0.045, 0.44, 4.0, 25]}}, "undoped_seebeck_coefficient_microvolt_per_K": {"900 K": -60}, "undoped_seebeck_coefficient_with_scattering_by_density_of_states_microvolt_per_K": {"900 K": -553}, "undoped_seebeck_coefficient_by_axis_microvolt_per_K": {"a": {"900 K": -100}, "c": {"900 K": 29}}, "undoped_conductivity_over_relaxation_time_1e18_per_ohm_m_s": {"900 K": 0.00014}, "undoped_conductivity_over_relaxation_time_by_axis_1e18_per_ohm_m_s": {"a": {"900 K": 0.00015}, "c": {"900 K": 0.00013}}, "undoped_carriers_of_each_sign_per_cm3": {"900 K": 1500000000000000.0}, "fermi_level_above_the_conduction_band_bottom_eV": {"300 K": [-0.05, 0.02, 0.17, 0.48], "600 K": [-0.16, -0.03, 0.15, 0.46], "900 K": [-0.29, -0.11, 0.11, 0.43]}, "conductivity_mass_in_electron_masses": {"300 K": [0.43, 0.44, 0.53, 0.75], "600 K": [0.48, 0.49, 0.55, 0.78], "900 K": [0.54, 0.55, 0.6, 0.83]}, "seebeck_mass_in_electron_masses": {"300 K": [0.4, 0.4, 0.44, 1.2], "600 K": [0.43, 0.44, 0.52, 1.2], "900 K": [0.53, 0.54, 0.64, 1.3]}, "highest_power_factor_over_relaxation_time_1e10_W_per_m_K2_s": {"300 K": 4.5, "600 K": 18, "900 K": 37}, "doping_at_that_power_factor_per_cm3": {"300 K": 1e+21, "600 K": 1e+21, "900 K": 1e+21}, "seebeck_coefficient_at_that_power_factor_microvolt_per_K": {"300 K": -35, "600 K": -71, "900 K": -104}, "with_a_coefficient_of_at_least_100_microvolt_per_K": {"highest_power_factor_over_relaxation_time_1e10_W_per_m_K2_s": {"300 K": 2.4, "600 K": 11}, "doping_at_that_power_factor_per_cm3": {"300 K": 2e+19, "600 K": 2e+20}, "seebeck_coefficient_at_that_power_factor_microvolt_per_K": {"300 K": -135, "600 K": -101}}, "gap_of_these_bands_eV": 1.67}, "ground_state": {"method": "r²SCAN+rVV10", "program": "dft", "energy_above_hull_meV_per_atom": 1, "magnetic_order": "none"}, "notes_on_the_results": {"notes": ["The bands are r²SCAN's, corrected by a fit to HSE06's own levels at 52 k-points. Near the edges the fit misses a point that is left out of it by about 2 meV, on average.", "The bands have a gap of 1.67 eV, against a gap of 1.26 eV in r²SCAN with spin–orbit coupling.", "Within 0.3 eV of their bottom, the conduction bands have minima at the zone-boundary point k = (0, 0, 1) (one valley) and at the zone-boundary point k = (0.5, 0.5, 0) (2 valleys, 0.28 eV higher). Here k is in the reciprocal axes of the conventional cell. Valleys with a barrier of under 15 meV between them count as one.", "The undoped values hang on the gap, and the coefficient above all on the assumption that electrons and holes have the same relaxation time. At 900 K they hold only for a perfect crystal, since a real one's defects can outnumber so few carriers. At 900 K the coefficient can be tens of μV/K off, since the sums count no state over 18 kT from the Fermi level. At 300 and 600 K the gap is too wide for the sums to give them.", "The highest power factor is sought among the dopings of 10¹⁷ to 10²¹ per cm³ that give the coefficient the carriers' own sign, and leave the Fermi level within 0.5 eV of the gap. At 300, 600 and 900 K it is still rising at one of those limits. At 300 and 600 K its coefficient is under 100 μV/K in size, so the carriers' own conduction of heat would leave a poor thermoelectric."]}, "run_times": {"this_property": ["r²SCAN single point, 2 runs (7 atoms): 8 s (4×4×4 k-mesh) and 10 s (200 k-points) on 4 vCPUs (AMD EPYC).", "r²SCAN single point with band energies, 2 runs (7 atoms, 4×4×4 k-mesh): 13 s (bands at 27 k-points) and 30 s (bands at 62 k-points) on 4 vCPUs (AMD EPYC).", "r²SCAN+SOC single point with band energies, 4 runs (7 atoms, 4×4×4 k-mesh): from 8 s (bands at 11 k-points) to 42 s (bands at 109 k-points) on 16 vCPUs, summing to 97 s.", "r²SCAN+SOC single point with band energies, 3 runs (7 atoms, 4×4×4 k-mesh): from 10 s (bands at 5 k-points) to 43 s (bands at 8 k-points) on 4 vCPUs, summing to 65 s.", "Gaussian-process model of a hybrid's correction to the bands, 3 runs: 1 to 2 s each on 4 vCPUs, summing to 5 s.", "HSE06+SOC single point with band energies, 2 runs (7 atoms, 16 k-points, light settings): 2.4 min (bands at 27 k-points) and 6.5 min (bands at 20 k-points) on 16 vCPUs.", "BoltzTraP2, band interpolation and Boltzmann transport (7 atoms, 16 bands, 201 irreducible k-points): 18 s on 4 vCPUs (AMD EPYC).", "BoltzTraP2, band interpolation and search for valleys (7 atoms, 16 bands, 201 irreducible k-points): 11 s on 4 vCPUs (AMD EPYC).", "Together these used 3.0 vCPU-hours."]}}